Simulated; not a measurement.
{"formula": "Rb2ZnAsH", "space_group": "P2_1/m", "property": "Bader charges", "method": {"name": "r²SCAN+rVV10, with Bader's analysis of the density", "program": "our DFT code", "known_error": "In our tests on over 100 crystals, our DFT code's and VASP's mean charges of an element differed by 0.01 e in the median, and by about 0.3 e at most, in perchlorates, where our DFT code's match a calculation with all the electrons."}, "notes": ["A Bader charge is not an oxidation state: in a salt it's usually smaller, and in an alloy it also counts how the atoms share the space.", "Our own script averages the atoms' charges, and gives any maximum of the density on a bond between two like atoms of a non-metal or metalloid to those atoms.", "The remaining notes are on the crystal's structure and ground state.", "The gap in r²SCAN+rVV10 is typically 20 to 30% too narrow, by our tests."], "values": {"mean_charges_e": {"Rb": 0.75, "Zn": 0.37, "As": -1.3, "H": -0.57}, "mean_basin_volumes_Å3": {"Rb": 30.7, "Zn": 19.7, "As": 43.1, "H": 14.4}}, "structure": {"cell": {"a": 7.134, "b": 4.183, "c": 9.868, "beta": 109.6}, "sites": [["Rb", "2e", 0.1886, 0.25, 0.4048], ["Rb", "2e", 0.2192, 0.25, 0.9533], ["Zn", "2e", 0.5386, 0.25, 0.7551], ["As", "2e", 0.6399, 0.25, 0.2854], ["H", "2e", 0.7905, 0.25, 0.8228]], "relaxed_in": "r²SCAN+rVV10", "starting_structure": "a calculated one from the Alexandria database"}, "ground_state": {"method": "r²SCAN+rVV10", "program": "our DFT code", "energy_above_hull_meV_per_atom": 27, "magnetic_order": "none"}, "run_times": {"this_property": ["Our DFT code, r²SCAN+rVV10 single point with Bader charges (10 atoms, 144 k-points): 9 s on 16 vCPUs (Intel Xeon)."]}}